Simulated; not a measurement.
{"formula": "TaCo", "space_group": "R-3m", "property": "relaxed structure and formation energy", "method": {"name": "r²SCAN", "program": "dft", "known_error": "On magnetic metals in our tests, it missed measured formation enthalpies by 0.08 eV per atom and volumes by 2% on average. Its competing phases and elements may have used any of our builds. Put on one zero, their energies agreed within 0.13 meV per atom in nine of ten, but about one magnetic run in fifty ended in another state."}, "notes": ["A learned potential took the relaxation's first steps, and DFT finished it. No distortion of lower symmetry was looked for, except any that an order of spins or orbitals brings, so the crystal may be unstable against one.", "The values with spin–orbit coupling rest on a further run, with no atom moved and the spins started along c. All the others leave it out.", "The hull is built from a list of measured and predicted phases of these elements, in the same method. Most of those were relaxed by a learned potential and then loosely by DFT, which in a few left the potential's cell as it was.", "In our tests the cohesive energies of 22 transition metals missed by 0.4 eV per atom on average, and a compound carries its elements' errors in proportion.", "The states at the Fermi level are averaged over about 0.1 eV.", "A label such as Ta1 counts that element's sites, in the structure's order.", "The formation energy is relative to bcc Ta and ferromagnetic fcc Co (lower in r²SCAN than its usual form).", "The relaxed crystal is itself among the listed phases, one from the Materials Project.", "r²SCAN puts the magnetic metals Cr, Fe and Co too low in energy beside many of their compounds, so one that has been made can seem unstable, most of all where that element is among its competing phases. In our tests, the formation energies of CoSb, Co₂P, Zr₂Co, HfCo₂, FeGe, FeSi and Cr₃Si lay about 0.1 to 0.2 eV per atom above measured ones, but those of Pt's alloys with Cr or Fe (CrPt₃, FePt, FePt₃ and Fe₃Pt) lay about as far below.", "r²SCAN can give a metal moments that are too large, or that the real one lacks, and can choose the wrong order."], "caution": "Some of these results are doubtful; see the notes after them.", "values": {"formation_energy_eV_per_atom": -0.139, "energy_above_hull_meV_per_atom": 68, "cohesive_energy_eV_per_atom": 6.48, "band_gap_eV": 0.0, "states_at_fermi_level_per_eV_per_atom": 0.85, "unenhanced_sommerfeld_coefficient_mJ_per_K2_per_mol_of_atoms": 2.0, "density_g_per_cm3": 14.28, "volume_Å3_per_atom": 13.95, "magnetic_order": "ferrimagnetic", "kind_of_order_is_decided_in_this_method": true, "formation_energy_with_spin_orbit_eV_per_atom": -0.145, "band_gap_with_spin_orbit_eV": 0.0, "states_at_fermi_level_with_spin_orbit_per_eV_per_atom": 0.85, "dimensions_of_bonding": 3, "is_polar": false, "nearest_neighbours_Å": {"Co–Co": 2.39, "Ta–Co": 2.52, "Ta–Ta": 2.6}, "neighbours": {"Ta1": "6 Co at 2.52 Å and 6 Ta at 2.85 Å [icosahedron]", "Ta2 and Ta7": "6 Co at 2.72 to 2.78 Å and 9 Ta at 2.83 to 3.13 Å", "Ta3": "12 Co (3 at 2.65, 3 at 2.85 and 6 at 2.97 Å) and 4 Ta (1 at 2.73 and 3 at 2.89 Å)", "Ta4 and Ta5": "8 Ta (2 at 2.60 to 2.75 and 6 at 3.11 to 3.13 Å) and 6 Co at 2.66 to 2.67 Å", "Ta6": "7 Ta (1 at 2.75, 3 at 2.85 and 3 at 2.91 Å) and 9 Co (3 at 2.76 and 6 at 3.00 Å)", "Co1": "6 Co at 2.41 Å and 6 Ta at 2.85 Å [icosahedron]", "Co2": "4 Co (2 at 2.39 and 2 at 2.51 Å) and 8 Ta at 2.52 to 3.00 Å [icosahedron]", "Co3": "5 Co (1 at 2.41, 2 at 2.45 and 2 at 2.46 Å) and 7 Ta at 2.65 to 2.97 Å [icosahedron]"}, "lowest_mixture_of_other_formulas": [{"formula": "Ta2Co", "space_group": "I4/mcm", "share_of_atoms": 0.5, "formation_energy_eV_per_atom": -0.18, "structure_is_from": "the Materials Project"}, {"formula": "TaCo2", "space_group": "I4/mmm", "share_of_atoms": 0.5, "formation_energy_eV_per_atom": -0.116, "structure_is_by_analogy": true}], "energy_above_that_mixture_meV_per_atom": 9}, "structure": {"cell": {"a": 4.905, "c": 52.236}, "sites": [["Ta", "3a", 0, 0, 0], ["Ta", "6c", 0, 0, 0.0836], ["Ta", "6c", 0, 0, 0.1721], ["Ta", "6c", 0, 0, 0.2245], ["Ta", "6c", 0, 0, 0.2743], ["Ta", "6c", 0, 0, 0.327], ["Ta", "6c", 0, 0, 0.4178], ["Co", "3b", 0, 0, 0.5], ["Co", "18h", 0.1627, 0.8373, 0.6272], ["Co", "18h", 0.1663, 0.8337, 0.5374]], "relaxed_in": "r²SCAN", "before_relaxation": {"source": "a calculated one from the Materials Project", "space_group": "R-3m", "cell": {"a": 4.895, "c": 51.838}, "sites": [["Ta", "3a", 0, 0, 0], ["Ta", "6c", 0, 0, 0.0836], ["Ta", "6c", 0, 0, 0.1712], ["Ta", "6c", 0, 0, 0.2239], ["Ta", "6c", 0, 0, 0.2743], ["Ta", "6c", 0, 0, 0.3267], ["Ta", "6c", 0, 0, 0.4177], ["Co", "3b", 0, 0, 0.5], ["Co", "18h", 0.1628, 0.8372, 0.6272], ["Co", "18h", 0.165, 0.835, 0.5375]]}}, "notes_on_the_results": {"notes": ["The crystal lies 68 meV per atom above another structure of this formula, one built by analogy with a form of TaIr, in space group Pm-3m. That structure has a formation energy of −0.207 eV per atom and 14.5 Å³ per atom, and is listed with 12 atoms in its primitive cell. On its own mesh of k-points, that structure's gap is zero in r²SCAN.", "The TaCo₂ in the mixture lies 12 meV per atom below a measured form, which is in space group Fd-3m (COD 1525074).", "In its magnetic order, a distortion strains the crystal by up to 1.7% and shifts atoms by up to 0.10 Å, which is averaged out in the structure that is given."]}, "run_times": {"relaxation_and_ground_state": ["The learned potential PET-OMat, first guess at the structure, which DFT may not use (26 atoms): 16 s on 4 vCPUs (AMD EPYC).", "r²SCAN single point, 6 runs (26 atoms): from 34 s (98 k-points, light settings) to 8.4 min (98 k-points, spin-polarised, light settings) on 4 vCPUs (Intel Xeon), summing to 16 min.", "r²SCAN single point, 9 runs (spin-polarised): from 25 s (26 atoms, 128 k-points, light settings) to 13 min (26 atoms, 392 k-points) on 16 vCPUs, summing to 29 min.", "r²SCAN single point (26 atoms, 392 k-points, spin-polarised): 5 s on one H100 GPU.", "r²SCAN relaxation (26 atoms, 128 k-points, spin-polarised, 5 steps): 3.0 min on 4 vCPUs (Intel Xeon 6975P-C).", "r²SCAN relaxation, 3 runs (spin-polarised): from 7.0 min (26 atoms, 128 k-points, 10 steps) to 34 min (26 atoms, 392 k-points, 13 steps) on 16 vCPUs, summing to 49 min.", "r²SCAN single point, 3 runs (spin-polarised, light settings): from 2.9 min to 15 min (both of those: 26 atoms, 98 k-points) on 4 vCPUs, summing to 25 min.", "r²SCAN single point, 2 runs (26 atoms, 98 k-points, spin-polarised, light settings): 4.0 to 7.3 min each on 16 vCPUs.", "r²SCAN single point, 4 runs (spin-polarised, light settings): from 1.9 min (26 atoms, 98 k-points) to 4.7 min (52 atoms, 64 k-points) on one H100 GPU, summing to 15 min.", "r²SCAN single point, 5 runs (spin-polarised, light settings): from 7.5 min (26 atoms, 98 k-points) to 49 min (52 atoms, 64 k-points) on 32 vCPUs (AMD EPYC), summing to 1.9 h.", "r²SCAN single point, with its SCF unconverged, 5 runs (26 atoms, 98 k-points, spin-polarised, light settings): 11 to 54 min each on 4 vCPUs, summing to 1.9 h.", "r²SCAN single point, with its SCF unconverged, 2 runs (52 atoms, 64 k-points, spin-polarised, light settings): 13 to 18 min each on 16 vCPUs (AMD EPYC).", "r²SCAN relaxation (52 atoms, 64 k-points, spin-polarised, 4 steps): 5.5 min on 16 vCPUs (AMD EPYC).", "r²SCAN relaxation (26 atoms, 128 k-points, spin-polarised, 2 steps): 5.3 min on 4 vCPUs (AMD EPYC 9R45).", "r²SCAN single point, 3 runs (26 atoms, spin-polarised): from 2.7 min (256 k-points) to 3.5 min (98 k-points, light settings) on 4 vCPUs, summing to 9.1 min.", "r²SCAN relaxation (26 atoms, 128 k-points, spin-polarised, 8 steps): 5.2 min on 4 vCPUs (Intel Xeon).", "r²SCAN single point with band energies (26 atoms, 392 k-points, bands at 182 k-points, spin-polarised): 6.6 min on 16 vCPUs (AMD EPYC).", "r²SCAN single point with density of states (26 atoms, 60 k-points, 480-point k-mesh for the density of states, spin-polarised): 2.3 min on 16 vCPUs (AMD EPYC).", "r²SCAN+SOC single point with density of states (26 atoms, 60 k-points, 480-point k-mesh for the density of states): 17 s on one H100 GPU.", "Together these used 108 vCPU-hours and 15 min of an H100."]}}